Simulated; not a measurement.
{"formula": "BaPdZrSe3", "space_group": "P2_1/m", "property": "band gap", "method": {"name": "HSE06, without phonons or spin–orbit coupling, but for the values that name the coupling", "program": "dft", "known_error": "In our tests on nine compounds of Pd, Pt or Ir without moments, none an oxide, fluoride or chloride, HSE06 missed the measured gap by 0.3 eV on average, either way."}, "notes": ["The change that spin–orbit coupling makes to the gap is from HSE06 made self-consistent with it.", "Coordinates of k are in the reciprocal axes of the conventional cell."], "caution": "The crystal's structure or ground state is in some doubt; see the notes after the results.", "structure": {"cell": {"a": 7.977, "b": 3.989, "c": 9.768, "beta": 109.72}, "sites": [["Ba", "2e", 0.2513, 0.25, 0.2874], ["Pd", "2e", 0.0807, 0.25, 0.6142], ["Zr", "2e", 0.7071, 0.25, 0.1746], ["Se", "2e", 0.0844, 0.25, 0.8707], ["Se", "2e", 0.551, 0.25, 0.8708], ["Se", "2e", 0.728, 0.25, 0.4467]], "relaxed_in": "r²SCAN+rVV10", "starting_structure": "a calculated one from the Alexandria database"}, "values": {"band_gap_eV": 0.21, "gap_type": "indirect", "valence_top_at": "Γ", "conduction_bottom_at": "zone-boundary point k = (0, 0, 0.5)", "least_direct_gap_eV": 0.35, "least_direct_gap_at": "zone-boundary point k = (0, 0, 0.5)", "band_gap_with_spin_orbit_eV": 0.2, "least_direct_gap_with_spin_orbit_eV": 0.35}, "ground_state": {"method": "r²SCAN+rVV10", "program": "dft", "energy_above_hull_meV_per_atom": 22, "band_gap_eV": 0.0, "magnetic_order": "none"}, "notes_on_the_results": {"notes": ["The remaining notes are on the crystal's structure and ground state.", "The ground state's bands, in r²SCAN+rVV10, touch or overlap only slightly, and that functional can close a real gap."]}, "run_times": {"this_property": ["HSE06 single point with band energies, 8 runs (12 atoms): from 19 s (18 k-points, bands at 5 k-points) to 39 s (48 k-points, bands at 5 k-points) on 16 vCPUs (AMD EPYC), summing to 3.9 min.", "HSE06 single point, 3 runs (12 atoms): from 15 s (18 k-points) to 23 s (48 k-points) on 16 vCPUs (AMD EPYC), summing to 58 s.", "r²SCAN+SOC single point with band energies (12 atoms, 100 k-points, with a search for the band edges over many further k-points): 28 s on 16 vCPUs (AMD EPYC).", "HSE06+SOC single point with band energies, 2 runs (12 atoms, 36 k-points): 2.7 min (bands at 1 k-point) and 3.0 min (bands at 5 k-points) on 32 vCPUs (AMD EPYC).", "r²SCAN single point (12 atoms, 36 k-points): 11 s on 4 vCPUs (AMD EPYC).", "r²SCAN single point (12 atoms, 320 k-points): 15 s on 16 vCPUs (AMD EPYC).", "r²SCAN single point with band energies, 3 runs (12 atoms, 160 k-points): from 10 s (bands at 11 k-points) to 20 s (bands at 251 k-points) on 16 vCPUs (AMD EPYC), summing to 41 s.", "Together these used 4.7 vCPU-hours."]}}